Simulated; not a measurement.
{"formula": "C13H17BrN2O", "space_group": "P2_1", "property": "orbital make-up of the electronic states", "method": {"name": "r²SCAN+rVV10, with Löwdin's projections of the states", "program": "our DFT code", "known_error": "In our tests on 61 crystals, our DFT code and VASP agreed within 0.05 eV on a centre and 1 point on a share nine times in ten, but another choice of orbitals often changes a share by 10 to 60% of itself, and typically moves a centre by 0.1 eV, or by 0.3 for an early metal's d and 0.7 for a metal's p."}, "notes": ["Our DFT code projects the states on free atoms' orbitals, made orthogonal by Löwdin's method, and our own script averages over energy, so counts and shares are approximate.", "A shell's centre is the mean energy of the middle 80% of its filled states, over all its element's atoms, and its marks are the means around their 10% and 90% points. Its count includes its share of the bonds, so a formally empty shell has one too.", "Energies are from the valence-band top, and states are counted down to −12 eV. A shell may have gaps between its marks, so its centre is a mean and needn't be a level. Weight in a distant band can pull a mark far out, and the centre too.", "The shares of the highest filled and the lowest empty state are means over any states that are degenerate with them. Those within 0.3 eV can differ, since a flatter band nearby can outweigh that state.", "The rest of the states lies in shells that aren't named, such as most elements' outer s, or in no orbital, as between the atoms.", "These states are calculated without spin–orbit coupling, which would split Br 4p.", "The remaining notes are on the crystal's structure and ground state.", "In a crystal of molecules, the gap in r²SCAN+rVV10 was typically 35 to 45% narrower than by G₀W₀ in our tests."], "caution": "Some of these results are doubtful; see the notes after them.", "values": {"filled_shells": {"C 2p": {"electrons_per_atom": 2.8, "centre_eV": -5.14, "lower_mark_eV": -9.5, "upper_mark_eV": -1.8}, "H 1s": {"electrons_per_atom": 0.7, "centre_eV": -5.76, "lower_mark_eV": -10.7, "upper_mark_eV": -2.8}, "O 2p": {"electrons_per_atom": 4.4, "centre_eV": -4.89, "lower_mark_eV": -9.5, "upper_mark_eV": -1.3}, "N 2p": {"electrons_per_atom": 3.7, "centre_eV": -5.99, "lower_mark_eV": -11.1, "upper_mark_eV": -0.7}, "Br 4p": {"electrons_per_atom": 5.7, "centre_eV": -0.46, "lower_mark_eV": -0.9, "upper_mark_eV": -0.2}}, "shares_within_0.3_eV_of_the_valence_band_top_percent": {"C 2p": 50, "Br 4p": 28, "O 2p": 15, "N 2p": 3, "H 1s": 2, "the rest": 1}, "shares_within_0.3_eV_of_the_conduction_band_bottom_percent": {"C 2p": 68, "N 2p": 18, "H 1s": 5, "the rest": 8}, "shares_of_the_highest_filled_state_percent": {"C 2p": 45, "Br 4p": 35, "O 2p": 12, "N 2p": 4, "H 1s": 2, "the rest": 1}, "shares_of_the_lowest_empty_state_percent": {"C 2p": 75, "H 1s": 9, "N 2p": 6, "the rest": 9}}, "structure": {"cell": {"a": 6.996, "b": 8.413, "c": 11.037, "beta": 102.17}, "sites": [["C", "2a", 0.0384, 0, 0.1442], ["C", "2a", 0.2127, 0.1034, 0.805], ["C", "2a", 0.2672, 0.7348, 0.5405], ["C", "2a", 0.2284, 0.9453, 0.8442], ["C", "2a", 0.2602, 1.0012, 0.1629], ["C", "2a", 0.2769, 0.9172, 0.5521], ["C", "2a", 0.3222, 0.8436, 0.3601], ["C", "2a", 0.3609, 0.8567, 0.2312], ["C", "2a", 0.3819, 0.1883, 0.8035], ["C", "2a", 0.4169, 0.4591, 0.1176], ["C", "2a", 0.4112, 0.8746, 0.8822], ["C", "2a", 0.4143, 0.3543, 0.7623], ["C", "2a", 0.4371, 0.6154, 0.1577], ["H", "2a", 0.0241, 0.5998, 0.9143], ["H", "2a", -0.0086, 0.0111, 0.2322], ["H", "2a", 0.0225, 0.3905, 0.9014], ["H", "2a", 0.0695, 0.1563, 0.7734], ["H", "2a", 0.126, 0.6877, 0.5505], ["H", "2a", 0.0965, 0.8768, 0.8416], ["H", "2a", 0.1383, 0.9678, 0.5636], ["H", "2a", 0.285, 0.5978, 0.3752], ["H", "2a", 0.2742, 0.4043, 0.0914], ["H", "2a", 0.3047, 0.0836, 0.4056], ["H", "2a", 0.3033, 1.005, 0.0735], ["H", "2a", 0.32, 0.1082, 0.2138], ["H", "2a", 0.3842, 0.6775, 0.6072], ["H", "2a", 0.3313, 0.3796, 0.6686], ["H", "2a", 0.3942, 0.9557, 0.6275], ["H", "2a", 0.3772, 0.444, 0.8255], ["H", "2a", 0.4212, 0.7514, 0.9123], ["O", "2a", 0.2831, 0.7124, 0.1659], ["N", "2a", 0.2962, 0.7086, 0.4143], ["N", "2a", 0.3185, 0.9664, 0.4329], ["Br", "2a", 0.2129, 0.3341, 0.3936]], "relaxed_in": "r²SCAN+rVV10", "starting_structure": "a measured one from the Crystallography Open Database"}, "ground_state": {"method": "r²SCAN+rVV10", "program": "our DFT code", "energy_above_hull_meV_per_atom": 158, "magnetic_order": "none"}, "notes_on_the_results": {"notes": ["What a shell has below the lowest energy that is counted, as in the 2s bands of N, O and F, is left out, so its count can be short. That limit may run through a band here, so the marks and centres of H 1s and N 2p may depend on it.", "The remaining notes are on the crystal's structure and ground state.", "Its volume ends 7% smaller than in the measured structure from which it began. The calculation leaves out thermal and zero-point expansion."]}, "run_times": {"this_property": ["Our DFT code, r²SCAN+rVV10 single point with density of states (68 atoms, 36 k-points, 336-point k-mesh for the density of states): 8.1 min on 16 vCPUs (Intel Xeon)."]}}